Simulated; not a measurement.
{"material": "amorphous SiO₂/largely crystalline HfO₂ with an oxide layer of 50% Dy and 50% Pr", "family": "dipole layers between amorphous silica and largely crystalline hafnia", "design": {"dopant": "Pr", "codopant": "Dy", "share": 50}, "added_cations_1e14_per_cm2": {"Dy": 3.63, "Pr": 3.63}, "method": "Learned potentials made this structure. NEP89 quenched the two films, and PET-MAD relaxed them, and then, with every mass set to 25 u, melted the middle of the stack at 5000 K, held it at 3200 K for 4.5 ps, cooled it to 1400 K in 9 ps and then to 100 K, and relaxed it. r²SCAN in our DFT code at 500 eV (PAW, Γ point, dipole correction) then relaxed it for up to 12 steps, towards 0.12 eV/Å. Atoms tagged 0 stayed where the potentials put them, and those tagged 2 moved as one body. The undoped stacks' and crystalline oxides' values were calculated beforehand in our DFT code, with the same PAW files. A threshold shift is the vacuum step of a blank, which is the same stack with a layer of HfO₂, less this stack's. The learned potential is poor for open 4f shells, so it melted Y in place of Dy, and only the DFT relaxation tells the two apart. There Dy is trivalent, with its 4f electrons held in the core, so their levels are left out of the gap. The learned potential is poor for open 4f shells, so it melted La in place of Pr, and only the DFT relaxation tells the two apart. There Pr is trivalent, with its 4f electrons held in the core, so their levels are left out of the gap.", "check_against_measurements": "This method missed its check: for six elements, differences between mean shifts were 0.32 V off, where 0.25 was allowed and predicting no change gives 0.44. That supports a large change's direction, and not its size. The other quantities are unchecked. Measured with Dy alone, in other stacks: about −0.25 V from a 1 nm cap, of which an unknown share reached the interface (Van Elshocht et al., Journal of Vacuum Science and Technology B 27, 209, 2009). No measured shift was compared for Pr.", "limits": "There is no silicon channel, gate metal or fixed charge, and the layer was put at the interface by hand. The potentials have no explicit long-range electrostatics. PET-MAD's energies favour large dipoles more than r²SCAN's do, so it probably exaggerates differences between layers. The slab's free faces can set its gap. The melt's height is fixed by an assumed volume for each oxide, which the added thickness mostly repeats.", "note": "This is one small glass. Its step scatters from glass to glass by 0.6 to 1.2 V, depending on the layer, so only the mean of many is a prediction. A state's shares are as our DFT code divides it among the atoms, and another division would give other shares.", "caution": "Some of these results are doubtful; see the notes after them.", "zero_of_the_shifts": "The blank only adds HfO₂ to HfO₂, which should shift nothing, yet its vacuum step lies 0.26 ± 0.05 V from that of the stack with no layer, for an unknown cause. So the zero of these shifts is unsure by about that much, and those from the blank were mostly more negative than the measured ones.", "threshold_shift_of_all_cells_V": {"mean": -0.549, "standard_error": 0.068, "cells": 128, "mean_from_the_stack_with_no_layer": -0.284}, "r2SCAN": {"vacuum_step_hafnia_less_silica_eV": -1.388, "slab_gap_eV": 3.922, "highest_filled_state_shares": {"O": 0.94, "Si": 0.02, "Hf": 0.01, "Pr": 0.01, "Dy": 0.02}, "lowest_empty_state_shares": {"O": 0.39, "Si": 0.0, "Hf": 0.59, "Pr": 0.03, "Dy": 0.0}, "threshold_shift_V": -0.234, "largest_force_left_eV_per_angstrom": 0.836, "dopants": {"Dy": {"effective_coordination_number": 5.16, "oxygen_bond_angstrom": 2.236, "share_of_its_oxygens_on_Si": 0.47, "share_of_its_oxygens_on_Hf": 0.47}, "Pr": {"effective_coordination_number": 5.52, "oxygen_bond_angstrom": 2.403, "share_of_its_oxygens_on_Si": 0.24, "share_of_its_oxygens_on_Hf": 0.71}}, "Si_O_Si_bridges": 43, "oxygens_on_one_Si": 10, "O_O_bonds": 0}, "structure_from_the_learned_potentials": {"cell_angstrom": [10.5, 10.5, 29.0], "elements": "O Si O Si O O O Si Si Si Si O O O O O O O Si O O O O O O O O Si Si O O O Si Si Si Si O O O O O Si O Si Si O O Si O O O Si Si Si O O Si O O O O O O O O O O Si Si O O Si O O O O Hf O Hf O Hf O O O O O O O Hf O O O O Hf O Hf Hf Hf Hf Hf O O O O O O O O Hf Hf O O O O O O O O Hf Hf O O Hf O Hf O O Hf O Hf O Hf O O Hf O Hf O Hf Hf O Hf O O O Pr Dy Dy O Pr Dy O O O O O O O Dy O Pr Pr O O", "tags": "11100011011101111000110011011101001011001111000111100000000100000100000112211211111112122112122122112222121111211122211212222222211211212212112211111111111111111111", "positions_angstrom": [[8.019, 3.866, 11.557], [2.307, 10.34, 12.077], [6.505, 2.59, 9.831], [8.991, 2.382, 6.235], [5.299, 9.043, 7.134], [9.316, 6.219, 5.149], [10.329, 9.5, 14.488], [8.298, 0.496, 11.424], [4.609, 7.704, 7.717], [1.752, 4.414, 11.431], [4.18, 3.848, 13.281], [1.577, 9.619, 9.001], [9.418, 9.768, 7.496], [9.589, 0.53, 12.416], [6.959, 5.792, 9.673], [1.658, 5.866, 12.173], [4.375, 5.148, 9.418], [3.86, 3.095, 8.022], [1.38, 1.75, 6.594], [6.755, 5.609, 5.141], [2.401, 0.822, 10.745], [4.998, 7.672, 9.272], [10.026, 8.776, 5.148], [5.055, 3.831, 5.882], [5.457, 3.488, 12.264], [8.652, 1.168, 9.945], [8.08, 2.36, 7.589], [5.397, 6.24, 9.942], [9.361, 4.69, 11.218], [9.265, 6.094, 12.002], [10.437, 7.407, 7.346], [4.166, 5.344, 13.908], [5.292, 5.45, 5.815], [2.692, 6.386, 6.166], [2.425, 0.487, 9.144], [8.342, 5.941, 8.774], [2.499, 7.454, 10.318], [9.444, 5.16, 9.638], [0.071, 2.704, 6.507], [8.96, 0.892, 5.53], [2.084, 4.274, 9.814], [10.488, 0.455, 13.773], [0.203, 3.842, 11.599], [1.347, 8.5, 10.152], [9.948, 10.167, 5.998], [8.339, 5.241, 7.334], [8.464, 3.611, 5.316], [7.468, 1.603, 8.906], [7.696, 9.572, 11.075], [1.149, 9.158, 11.686], [4.134, 2.873, 14.632], [4.161, 2.634, 6.5], [5.199, 0.071, 7.649], [8.218, 5.172, 5.715], [0.951, 0.298, 5.995], [2.693, 2.35, 5.828], [10.4, 7.28, 5.716], [2.547, 5.174, 7.259], [3.906, 0.121, 8.627], [10.263, 8.183, 9.815], [8.208, 7.57, 8.615], [5.4, 6.366, 7.182], [3.919, 6.022, 5.132], [6.625, 0.3, 8.356], [1.715, 1.569, 8.157], [7.17, 1.469, 12.128], [4.995, 1.237, 6.523], [9.597, 8.398, 8.346], [3.162, 4.442, 8.587], [3.12, 7.67, 7.06], [1.366, 6.71, 5.314], [6.725, 2.878, 11.452], [8.725, 3.526, 16.218], [1.802, 9.718, 23.864], [1.803, 6.22, 23.869], [8.021, 9.664, 20.143], [5.333, 1.047, 19.012], [1.8, 2.717, 23.865], [4.406, 7.901, 19.641], [5.471, 6.236, 20.191], [2.148, 2.684, 18.656], [5.181, 9.702, 19.986], [5.578, 2.758, 20.183], [2.183, 7.692, 14.142], [4.559, 8.97, 15.33], [4.207, 4.47, 21.855], [10.111, 1.614, 14.846], [9.457, 4.475, 21.854], [2.953, 7.968, 23.44], [2.436, 8.019, 19.145], [0.486, 2.774, 20.034], [9.46, 7.967, 21.855], [10.426, 4.926, 17.879], [2.949, 0.968, 23.437], [6.728, 0.97, 22.051], [8.681, 8.38, 15.089], [0.367, 9.718, 22.335], [5.618, 6.219, 22.339], [8.924, 7.973, 19.643], [1.121, 9.738, 18.511], [9.454, 0.974, 21.852], [1.482, 4.47, 22.05], [9.493, 9.722, 23.803], [9.491, 2.722, 23.805], [7.269, 1.133, 18.482], [9.495, 6.219, 23.811], [8.471, 8.175, 13.24], [1.594, 0.63, 13.341], [6.098, 8.789, 16.752], [9.758, 4.404, 19.76], [6.732, 4.471, 22.049], [1.721, 2.758, 16.744], [8.201, 5.835, 19.538], [5.147, 0.079, 17.259], [4.203, 0.969, 21.855], [7.054, 6.219, 23.868], [4.244, 9.72, 23.813], [7.554, 8.001, 18.11], [2.948, 8.008, 15.889], [8.199, 0.97, 23.437], [2.419, 0.694, 18.921], [4.244, 6.217, 23.808], [8.203, 7.969, 23.439], [1.487, 7.969, 22.049], [2.95, 4.467, 23.439], [7.051, 2.721, 23.866], [6.734, 7.968, 22.051], [5.614, 2.721, 22.339], [7.053, 9.718, 23.865], [6.518, 4.475, 19.697], [4.116, 2.422, 17.878], [5.615, 9.718, 22.34], [10.404, 7.928, 18.198], [7.637, 9.964, 15.87], [0.364, 2.72, 22.336], [2.313, 6.201, 16.616], [8.201, 4.47, 23.438], [1.478, 0.969, 22.048], [8.894, 0.839, 19.79], [0.366, 6.22, 22.339], [2.627, 4.686, 18.789], [1.406, 6.296, 18.471], [4.209, 7.975, 21.858], [4.241, 2.719, 23.807], [6.991, 7.329, 15.614], [4.128, 4.569, 16.593], [0.231, 7.342, 13.178], [8.542, 1.332, 16.533], [4.639, 7.602, 17.646], [0.209, 3.935, 15.479], [7.577, 7.559, 11.46], [0.055, 9.742, 20.217], [0.279, 6.178, 20.226], [9.779, 6.626, 15.215], [6.147, 4.66, 17.774], [9.989, 0.6, 18.056], [3.623, 9.547, 12.434], [2.002, 9.569, 16.611], [3.493, 7.293, 12.38], [8.214, 3.161, 19.72], [8.102, 5.79, 16.985], [3.521, 0.893, 15.845], [5.478, 6.64, 11.511], [2.837, 3.58, 12.333]]}, "structure_after_r2SCAN": {"cell_angstrom": [10.5, 10.5, 29.0], "elements": "O Si O Si O O O Si Si Si Si O O O O O O O Si O O O O O O O O Si Si O O O Si Si Si Si O O O O O Si O Si Si O O Si O O O Si Si Si O O Si O O O O O O O O O O Si Si O O Si O O O O Hf O Hf O Hf O O O O O O O Hf O O O O Hf O Hf Hf Hf Hf Hf O O O O O O O O Hf Hf O O O O O O O O Hf Hf O O Hf O Hf O O Hf O Hf O Hf O O Hf O Hf O Hf Hf O Hf O O O Pr Dy Dy O Pr Dy O O O O O O O Dy O Pr Pr O O", "tags": "11100011011101111000110011011101001011001111000111100000000100000100000112211211111112122112122122112222121111211122211212222222211211212212112211111111111111111111", "positions_angstrom": [[8.105, 3.704, 11.605], [2.296, 10.456, 11.931], [6.613, 2.573, 9.758], [8.991, 2.382, 6.235], [5.299, 9.043, 7.134], [9.316, 6.219, 5.149], [10.456, 9.894, 14.836], [8.21, 0.266, 11.428], [4.609, 7.704, 7.717], [1.763, 4.404, 11.319], [4.253, 3.844, 12.983], [1.596, 9.646, 8.907], [9.418, 9.768, 7.496], [9.588, 0.396, 12.322], [6.952, 5.698, 9.639], [1.768, 5.847, 12.034], [4.334, 5.167, 9.452], [3.86, 3.095, 8.022], [1.38, 1.75, 6.594], [6.755, 5.609, 5.141], [2.335, 0.957, 10.648], [5.0, 7.652, 9.272], [10.026, 8.776, 5.148], [5.055, 3.831, 5.882], [5.515, 3.515, 12.012], [8.598, 0.899, 9.935], [8.08, 2.36, 7.589], [5.446, 6.229, 9.943], [9.327, 4.658, 11.204], [9.118, 6.019, 12.059], [10.437, 7.407, 7.346], [4.216, 5.288, 13.723], [5.292, 5.45, 5.815], [2.692, 6.386, 6.166], [2.433, 0.508, 9.095], [8.342, 5.941, 8.774], [2.514, 7.494, 10.24], [9.442, 5.134, 9.647], [0.071, 2.704, 6.507], [8.96, 0.892, 5.53], [1.998, 4.239, 9.713], [10.474, 0.54, 13.663], [0.214, 3.88, 11.638], [1.373, 8.546, 10.055], [9.948, 10.167, 5.998], [8.339, 5.241, 7.334], [8.464, 3.611, 5.316], [7.52, 1.533, 8.876], [7.534, 9.325, 11.315], [1.212, 9.235, 11.578], [4.307, 2.802, 14.245], [4.161, 2.634, 6.5], [5.199, 0.071, 7.649], [8.218, 5.172, 5.715], [0.951, 0.298, 5.995], [2.693, 2.35, 5.828], [10.4, 7.28, 5.716], [2.547, 5.174, 7.259], [3.906, 0.121, 8.627], [10.31, 8.185, 9.788], [8.208, 7.57, 8.615], [5.4, 6.366, 7.182], [3.919, 6.022, 5.132], [6.625, 0.3, 8.356], [1.715, 1.569, 8.157], [7.122, 1.35, 12.071], [4.995, 1.237, 6.523], [9.597, 8.398, 8.346], [3.162, 4.442, 8.587], [3.12, 7.67, 7.06], [1.366, 6.71, 5.314], [6.795, 2.784, 11.36], [8.46, 3.605, 15.465], [1.583, 9.66, 23.088], [1.584, 6.162, 23.093], [7.853, 9.448, 19.237], [5.167, 0.962, 18.248], [1.582, 2.659, 23.089], [4.29, 7.855, 18.906], [5.3, 6.179, 19.433], [1.943, 2.675, 17.981], [5.023, 9.664, 19.272], [5.412, 2.676, 19.419], [2.125, 7.821, 13.878], [4.648, 8.519, 14.435], [3.988, 4.412, 21.079], [10.006, 1.856, 14.447], [9.238, 4.417, 21.078], [2.734, 7.91, 22.664], [2.381, 7.9, 18.294], [0.27, 2.763, 19.299], [9.242, 7.91, 21.08], [10.325, 4.818, 17.16], [2.73, 0.91, 22.662], [6.509, 0.912, 21.276], [9.118, 8.41, 15.284], [0.148, 9.66, 21.559], [5.399, 6.161, 21.564], [8.922, 7.837, 18.826], [0.967, 9.829, 17.73], [9.235, 0.916, 21.076], [1.263, 4.412, 21.274], [9.274, 9.664, 23.027], [9.272, 2.664, 23.029], [7.104, 1.071, 17.797], [9.276, 6.162, 23.035], [9.078, 8.461, 13.288], [1.588, 0.71, 13.228], [6.129, 8.781, 15.748], [9.531, 4.372, 18.975], [6.513, 4.413, 21.273], [1.725, 2.844, 16.024], [7.996, 5.832, 18.669], [5.076, -0.04, 16.428], [3.984, 0.911, 21.079], [6.835, 6.161, 23.092], [4.025, 9.662, 23.037], [7.823, 7.917, 17.013], [3.077, 7.93, 15.557], [7.98, 0.912, 22.661], [2.152, 0.72, 18.419], [4.025, 6.159, 23.032], [7.984, 7.911, 22.663], [1.268, 7.911, 21.273], [2.731, 4.409, 22.663], [6.832, 2.664, 23.09], [6.515, 7.91, 21.275], [5.395, 2.663, 21.563], [6.834, 9.66, 23.09], [6.334, 4.403, 18.95], [3.906, 2.242, 17.218], [5.396, 9.66, 21.564], [10.374, 7.995, 17.244], [7.632, 9.989, 15.191], [0.145, 2.662, 21.56], [2.246, 6.121, 15.993], [7.982, 4.412, 22.662], [1.259, 0.911, 21.272], [8.678, 0.677, 19.038], [0.147, 6.162, 21.563], [2.47, 4.632, 18.213], [1.283, 6.199, 17.75], [3.99, 7.917, 21.082], [4.022, 2.661, 23.031], [7.102, 7.337, 14.563], [3.899, 4.406, 15.991], [0.287, 7.288, 12.914], [8.301, 1.459, 15.853], [4.81, 7.608, 16.942], [0.063, 4.091, 14.803], [7.418, 7.478, 12.363], [-0.125, 9.577, 19.425], [-0.004, 6.255, 19.418], [9.854, 6.472, 14.883], [5.911, 4.543, 17.058], [9.823, 0.606, 17.345], [3.677, 9.778, 12.277], [2.27, 9.6, 16.16], [3.54, 7.498, 12.235], [8.019, 3.151, 18.895], [7.723, 5.642, 16.075], [3.384, 0.923, 15.148], [5.438, 6.583, 11.524], [2.871, 3.534, 12.145]]}, "notes_on_the_results": {"known_limit": "Where our DFT code holds a lanthanide's 4f shell in the core, it uses pslibrary's PAW files with an added f projector. That projector was set by agreement with VASP, so a repeat in VASP isn't wholly independent. "}, "run_times": ["melt and quench of 2 cells with the learned potential PET-MAD, 64 runs (164 atoms): 3,172 to 6,674 s each on 4 vCPUs (AMD EPYC, Intel Xeon).", "r²SCAN relaxation in our DFT code, 128 runs (164 atoms): 151 to 1,107 s each on 16 vCPUs (AMD EPYC, Intel Xeon).", "HSE06 single point in our DFT code, 4 runs (164 atoms): 592 to 872 s each on 16 vCPUs (AMD EPYC, Intel Xeon)."]}